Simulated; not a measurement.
{"formula": "Ca3LaRh8", "space_group": "R3m", "property": "plasma frequency and Fermi velocity", "method": {"name": "r²SCAN", "program": "The DFT code and BoltzTraP2 26.3.1", "known_error": "In our tests on 28 metals, its plasma frequencies missed the measured ones by 13% in the median and were mostly too high, most of all in the magnets Fe and FeSn, at 1.7 and 2.6 times the measured."}, "notes": ["BoltzTraP2 interpolated the bands from 663 irreducible k-points. The sums over the Fermi surface are at 300 K, without spin–orbit coupling. The plasma frequency is Drude's, unscreened. All electrons are taken to have one mean free path λ, which isn't calculated. Correlations that make electrons heavier are left out."], "values": {"plasma_frequency_eV": 4.3, "rms_fermi_velocity_1e5_m_per_s": 3.68, "resistivity_times_mean_free_path_1e-16_ohm_m2": 10.8, "lowest_plasma_frequency_eV": 4.14, "highest_plasma_frequency_eV": 4.38, "resistivity_times_mean_free_path_along_best_axis_1e-16_ohm_m2": 10.4, "resistivity_times_mean_free_path_along_worst_axis_1e-16_ohm_m2": 11.9}, "structure": {"cell": {"a": 5.342, "c": 26.12}, "sites": [["Ca", "3a", 0, 0, 0], ["Ca", "3a", 0, 0, 0.1231], ["Ca", "3a", 0, 0, 0.4955], ["La", "3a", 0, 0, 0.6224], ["Rh", "3a", 0, 0, 0.3105], ["Rh", "3a", 0, 0, 0.8101], ["Rh", "9b", 0.1664, 0.8336, 0.394], ["Rh", "9b", 0.1667, 0.8333, 0.893]], "relaxed_in": "r²SCAN", "starting_structure": "a calculated one from the Alexandria database"}, "ground_state": {"method": "r²SCAN", "program": "dft", "energy_above_hull_meV_per_atom": 4, "magnetic_order": "none"}, "notes_on_the_results": {"notes": ["The plasma frequency is 4.38 eV in the ab plane and 4.14 along c, with a root mean square of 4.30. On their own k-mesh, these sums have 0.94 states per eV and atom at the Fermi level.", "The resistivity times λ is 10.4 × 10⁻¹⁶ Ω m² in the ab plane and 11.9 along c, with a harmonic mean of 10.8."]}, "run_times": {"this_property": ["r²SCAN single point with band energies (12 atoms, 242 k-points, bands at 48 k-points): 35 s on 4 vCPUs (AMD EPYC).", "r²SCAN single point with band energies, 6 runs (12 atoms, 242 k-points): from 16 s (bands at 98 k-points) to 68 s (bands at 663 k-points) on 16 vCPUs (AMD EPYC), summing to 4.1 min.", "BoltzTraP2, band interpolation and Boltzmann transport, 4 runs (12 atoms): from 6 s (12 bands, 48 irreducible k-points) to 9 s (13 bands, 663 irreducible k-points) on 4 vCPUs (Intel Xeon), summing to 30 s.", "Together these used 69 vCPU-minutes."]}}